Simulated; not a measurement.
{"formula": "Na4Pt3TiO8", "space_group": "C2/m", "property": "point defect", "of": {"defect": "interstitial H"}, "method": {"name": "HSE06 supercell at one k-point, with the atoms held where r²SCAN left them after a search in PBEsol, and corrected for its size", "program": "VASP 6.6.1, with our DFT code for the band gap and the permittivities, and pydefect 0.10.1 for the correction", "known_error": "Hydrogen's levels were 0.09 eV from measured ones on average in eight semiconductors."}, "notes": ["Charges from +1 to −1 were calculated, in a supercell of 80 atoms whose images lie 10.5 Å apart. There, at one mean-value k-point, away from Γ, VASP relaxed 14 defect structures with PBEsol, and then, with r²SCAN, the best at each charge that the defect held. A relaxation stops, often at its first step in the second functional, once it is predicted to gain under 4 meV more in the first or 8 meV in the second, and that gain is counted. One that runs out of steps may have up to 50 meV left. The size correction (after Kumagai and Oba) uses a static permittivity of 10 to 25 by axis.", "Only its likeliest places were calculated, so a lower one may have been missed. Only the nearest neighbours are listed, so longer bonds may be left out."], "caution": "Some of these results are doubtful; see the notes after them.", "values": {"host_band_gap_eV": 2.17, "stable_charges": [1, 0], "transition_levels": [{"charges": "+1/0", "above_valence_band_eV": null, "below_conduction_band_eV": null}]}, "structure": {"cell": {"a": 11.899, "b": 5.984, "c": 6.011, "beta": 114.91}, "sites": [["Na", "2a", 0, 0, 0], ["Na", "2b", 0, 0.5, 0], ["Na", "4f", 0.25, 0.25, 0.5], ["Pt", "2c", 0, 0, 0.5], ["Pt", "4e", 0.25, 0.25, 0], ["Ti", "2d", 0, 0.5, 0.5], ["O", "4i", 0.1839, 0, 0.7488], ["O", "4i", 0.3163, 0, 0.2503], ["O", "8j", 0.0395, 0.2603, 0.3245]], "relaxed_in": "r²SCAN", "starting_structure": "a calculated one from the Alexandria database"}, "ground_state": {"method": "r²SCAN", "program": "our DFT code", "energy_above_hull_meV_per_atom": 88, "magnetic_order": "none"}, "notes_on_the_results": {"notes": ["VASP then ran HSE06 on two of the defect's structures and on the perfect cell, with the atoms held. Those are the states that were stable in r²SCAN or might become so, and the hybrid hasn't tested any other charge. The valence-band top is the perfect cell's highest level, moved by r²SCAN's step from its k-point to the true top, and the gap of 2.2 eV is HSE06's by our DFT code. These values leave out spin–orbit coupling, which narrows the ground state's gap by 0.02 eV.", "A carrier is widely spread in the hybrid. In so small a cell its exchange with itself and the size correction then make its level too deep, so that isn't settled.", "As the Fermi level rises through the gap, the defect's charge goes from +1 to 0. (+1/0) isn't settled, and came out 2.13 eV above the valence-band top and 0.04 eV below the conduction-band bottom. No negative state was found to be stable in the gap.", "Counting from the valence-band top, the study from r²SCAN's energies, in the same gap, has (+1/0) not settled.", "At a charge of +1, it has 1 O at 1.01 Å. At a charge of 0, with one unpaired electron and 67% of the atoms' spin on five Pt, it has 1 O at 1.02 Å.", "At a charge of 0 a carrier has a wide orbital, which in so small a cell gains up to 0.13 eV too much by exchange with itself, so it may be bound that much less.", "Not every starting structure settled in the search for a distortion that traps an electron at a charge of +1, so a lower state at a charge of 0 may have been missed.", "The remaining notes are on the crystal's structure and ground state.", "In our tests on compounds of Rh, Ir, Pd, Pt or Au with oxygen or a halogen, so narrow a gap in r²SCAN was typically 45 to 65% narrower than HSE06's, which may itself be too wide."]}, "run_times": {"this_property": ["Our DFT code, r²SCAN single point (16 atoms, 48 k-points): 20 s on 4 vCPUs (Intel Xeon).", "Our DFT code, HSE06 single point with band energies (16 atoms, 100 k-points, bands at 1 k-point): 60 s on 16 vCPUs (AMD EPYC).", "Our DFT code, r²SCAN single point with band energies (16 atoms, 5×5×5 k-mesh, bands at 4 k-points): 26 s on 4 vCPUs (Intel Xeon).", "Our DFT code, r²SCAN DFPT Γ-point phonons, permittivity and Born charges with their ground state (16 atoms, 120 k-points, further k-points of its own for the field's response): 77 s on 16 vCPUs (AMD EPYC).", "pydefect, finite-size charge corrections, 22 runs: 1 to 3 s each on 4 vCPUs, summing to 45 s.", "Its runs, timed or not, include those on the perfect crystal, and the semilocal search for the defect's structures."]}}